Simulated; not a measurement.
{"property": "how strain changes a hop's barrier", "host": "rutile SnO2", "formula": "SnO2", "defect": "an interstitial B", "symbol": "B_i", "method": "Plane-wave PAW DFT, in a supercell of 120 sites with one k-point away from Γ, Gaussian smearing of 0.01 eV and no symmetry, at 0 K and without vibrations, dispersion or spin–orbit coupling. The starts are the lowest form and the highest saddle of the lowest path for long-range travel that a search with elastic bands had found in r²SCAN, without strain and with an older build. r²SCAN relaxed the atoms to 0.005 eV/Å without strain, and to 0.01 at each strain of the series. The saddle, to twice those forces, came from a minimum-mode search that tested its curvature and order once but not its ends, and was mostly followed by relaxations across that mode and our own Newton steps along it. HSE06 and PBEsol each moved the atoms again, without strain. Each method has its own lattice and elastic constants, and its cutoff's middle is 570 eV in r²SCAN, 510 eV in HSE06 and 510 eV in PBEsol. Each relaxed cell was searched for lower electronic states. A strained one starts from the unstrained structure and magnetic order, so another form may come lower under strain. Dipoles come from the stress less the perfect supercell's, averaged over the defect's own symmetry. Charged formation energies have Kumagai and Oba's correction, with r²SCAN's static permittivity and its slope in the strain. Their dipoles take the band edge's own slope, in place of the program's estimated offset. A barrier is a plain difference of energies.", "known_error": "This kind missed its check against measurements. The main methods missed five measured migration volumes, all small, by 93% of their mean size on average. Only one was in a host with a gap, germanium, where r²SCAN has the right sign but over twice the size. No saddle's anisotropy was checked. A migration volume can depend on the supercell's size, mostly in oxides and Ge. In r²SCAN a larger supercell changed 13 of 77 migration volumes by over 10% and 0.5 Å³, with a median of 19% among those. Ten of them were among the 32 in oxides, and two among the five in Ge.", "definitions": "Strain and stress are positive in tension. The conventional cell's a lies along x and its b in the plane of x and y, and tensors are listed as xx, yy, zz, yz, xz and xy. The elastic dipole is minus the formation energy's slope in the strain, with the atoms' chemical potentials fixed. The relaxation volume is that energy's slope in the pressure, where 1 Å³ is 6.24 meV/GPa. It's the crystal's change of volume at a fixed number of sites. An atom's listed neighbours are only its nearest, and may leave out bonds that are over about a tenth longer. A charged defect's values depend on where its electrons go, and have the Fermi level tied to the valence band's top unless they name the conduction band. Where a strain splits either edge, dipoles and slopes take its mean. The barrier is the saddle's energy over the lowest form's, which needn't lie beside it, and leaves out the defect's formation. The migration dipole is the saddle's less the mean over the lowest form's orientations, and a positive migration volume means that pressure raises the barrier. Under biaxial strain the crystal is a film on the named plane with a free face, and under uniaxial stress a bar along the named direction with free sides, both by linear elasticity. Slopes are for the printed orientation under each equivalent plane or direction. The series takes at each sign the one that lowers the energy most, as if the defect could turn, and does so for the form and the saddle separately, so it gives the easiest copy of this hop, which needn't be enough for long-range travel. The barrier's slopes hold only while a strain splits the lowest form's orientations by less than kT.", "notes": ["This charge needn't be the stable one at a given Fermi level.", "Without strain, one such path runs only along one line, or any equivalent one, and the search found none as low that spreads further."], "host_crystal": {"space_group": "P4_2/mnm", "a_b_c_Å": {"r²SCAN": [4.76, 4.76, 3.201], "HSE06": [4.755, 4.755, 3.188], "PBEsol": [4.769, 4.769, 3.212]}, "volume_per_atom_Å3": {"r²SCAN": 12.08, "HSE06": 12.01, "PBEsol": 12.18}, "bulk_modulus_GPa": {"r²SCAN": 203, "HSE06": 206, "PBEsol": 187}, "elastic_constants_in_r²SCAN_GPa": {"C11": 255, "C12": 174, "C13": 152, "C33": 437, "C44": 100, "C66": 205}, "band_gap_eV": {"r²SCAN": 1.78, "HSE06": 2.94, "PBEsol": 0.92}, "gap_under_pressure_meV_per_GPa": {"r²SCAN": 53.5, "HSE06": 55.0, "PBEsol": 53.6}}, "lowest_form": {"charge": 3, "net_spin_μB": 0, "structure_in_r²SCAN": {"point_group_within_0.1_Å": "-4", "in_words": "One B lies between the sites, with 4 O at 1.50 Å. The host's other largest moves are O by 0.41 Å, O by 0.41 Å, O by 0.41 Å and O by 0.41 Å.", "nearest_atoms_Å": ["B 0.00 0.00 0.00", "O -0.72 -1.11 -0.71", "O 1.11 -0.72 0.71", "O -1.11 0.72 0.71", "O 0.72 1.11 -0.71"]}, "Bader_charges_and_volumes_in_r²SCAN": "B +2.41 e and 1.3 Å³; the perfect host's O -1.31 e and 13.2 Å³; the perfect host's Sn +2.63 e and 9.9 Å³", "elastic_dipole_eV": {"r²SCAN": [3.5, 3.5, 9.8, 0.0, 0.0, 0.0], "HSE06": [3.6, 3.6, 9.9, 0.0, 0.0, 0.0], "PBEsol": [3.2, 3.2, 9.4, 0.0, 0.0, 0.0]}, "relaxation_volume_Å3": {"r²SCAN": 3.7, "HSE06": 3.6, "PBEsol": 3.6}, "relaxation_volume_with_the_Fermi_level_at_the_conduction_band_Å3": {"r²SCAN": 29.4, "HSE06": 30.1, "PBEsol": 29.4}}, "saddle": {"charge": 3, "net_spin_μB": 0, "structure_in_r²SCAN": {"point_group_within_0.1_Å": "1", "in_words": "One B lies between the sites, with 3 O at 1.43 to 1.45 Å. The host's other largest moves are Sn by 0.51 Å, O by 0.42 Å, O by 0.40 Å and O by 0.40 Å.", "nearest_atoms_Å": ["B 0.00 0.00 0.00", "O -0.25 -1.40 0.17", "O 1.15 0.83 0.18", "O -0.83 0.53 -1.06", "Sn -2.41 -0.35 0.24"]}, "Bader_charges_and_volumes_in_r²SCAN": "B +2.39 e and 1.4 Å³", "elastic_dipole_eV": {"r²SCAN": [8.3, 3.6, 6.9, 0.3, 0.1, -4.5], "HSE06": [8.9, 4.1, 7.2, 0.3, 0.2, -4.7], "PBEsol": [7.3, 3.2, 6.7, 0.2, 0.0, -4.5]}, "relaxation_volume_Å3": {"r²SCAN": 4.8, "HSE06": 5.2, "PBEsol": 4.7}, "relaxation_volume_with_the_Fermi_level_at_the_conduction_band_Å3": {"r²SCAN": 30.6, "HSE06": 31.6, "PBEsol": 30.5}}, "hop": {"largest_moves_between_its_ends": "B by (0.0, 0.0, 1.6) Å", "barrier_eV": {"r²SCAN": 0.98, "HSE06": 1.01, "PBEsol": 0.98}, "migration_dipole_eV": {"r²SCAN": [4.8, 0.2, -2.9, 0.3, 0.1, -4.5], "HSE06": [5.4, 0.5, -2.6, 0.3, 0.2, -4.7], "PBEsol": [4.1, 0.0, -2.7, 0.2, 0.0, -4.5]}, "migration_volume_Å3": {"r²SCAN": 1.2, "HSE06": 1.6, "PBEsol": 1.1}, "slopes_of_the_barrier": {"meV_per_%_of_biaxial_strain": {"(0 0 1)": {"r²SCAN": -70, "HSE06": -77, "PBEsol": -60}}, "meV_per_%_of_strain_under_uniaxial_stress": {"[1 0 0]": {"r²SCAN": -51, "HSE06": -54, "PBEsol": -45}, "[0 1 0]": {"r²SCAN": 23, "HSE06": 22, "PBEsol": 21}}}, "classical_rates_with_an_assumed_prefactor_of_1e13_per_s": {"at_400_°C": {"log10_of_hops_per_s": {"r²SCAN": 5.7, "HSE06": 5.4, "PBEsol": 5.7}, "factor_at_1_GPa_of_pressure": {"r²SCAN": 0.88, "HSE06": 0.84, "PBEsol": 0.89}, "range_of_the_methods_in_decades": 0.2}}}, "agreement_of_the_methods": "Each of the defect's volumes and slopes has 3 methods. Of the 8 that aren't close to zero, they agree on every sign, and their range is a median 9% of the largest size.", "series_in_r²SCAN": {"hydrostatic_pressure": {"volume_change_%": [-1.5, 0.0, 1.5], "pressure_GPa": [3.18, 0.0, -2.92], "lowest_form": {"mean_distance_from_B_to_its_4_nearest_O_Å": [1.498, 1.501, 1.504]}, "saddle": {"mean_distance_from_B_to_its_3_nearest_O_Å": [1.43, 1.434, 1.438]}, "barrier_eV": [1.0, 0.98, 0.955]}, "biaxial_strain_on_(0 0 1)": {"strain_%": [-2.0, -1.0, 0.0, 1.0, 2.0], "stress_GPa": [-6.9, -3.34, 0.0, 3.11, 6.0], "volume_change_per_unit_strain": 1.31, "lowest_form": {"mean_distance_from_B_to_its_4_nearest_O_Å": [1.493, 1.497, 1.501, 1.505, 1.51]}, "saddle": {"mean_distance_from_B_to_its_3_nearest_O_Å": [1.427, 1.43, 1.434, 1.438, 1.44]}, "barrier_eV": [1.092, 1.044, 0.98, 0.905, 0.819]}, "uniaxial_stress_along_[1 0 0]_unless_another_is_named": {"strain_%": [-1.0, 0.0, 1.0], "stress_GPa": [-1.27, 0.0, 1.29], "volume_change_per_unit_strain": 0.26, "lowest_form": {"mean_distance_from_B_to_its_4_nearest_O_Å": [1.5, 1.501, 1.502]}, "saddle": {"direction": ["[0 1 0]", null, "[1 0 0]"], "mean_distance_from_B_to_its_3_nearest_O_Å": [1.433, 1.434, 1.434]}, "barrier_eV": [0.956, 0.98, 0.928]}}, "run_times": ["r²SCAN relaxation and search for lower states of the perfect supercell, in the DFT code (120 atoms): 69 s on 8 vCPUs (AMD EPYC).", "r²SCAN relaxation and search for lower states, in the DFT code (121 atoms): 107 s on 8 vCPUs (AMD EPYC).", "r²SCAN relaxations and searches for lower states under strain of the perfect supercell, in the DFT code, 4 runs (120 atoms): 148 to 257 s each on 8 vCPUs (AMD EPYC, Intel Xeon).", "r²SCAN relaxations and searches for lower states under strain, in the DFT code (121 atoms): 853 s on 8 vCPUs (AMD EPYC).", "r²SCAN saddle search and search for lower states, in the DFT code (121 atoms): 544 s on 8 vCPUs (AMD EPYC).", "r²SCAN saddle searches and searches for lower states under strain, in the DFT code (121 atoms): 1,021 s on 8 vCPUs (AMD EPYC).", "HSE06 relaxation and search for lower states of the perfect supercell, in the DFT code (120 atoms): 27 s on one H200.", "HSE06 relaxation and search for lower states, in the DFT code (121 atoms): 34 s on one H200.", "HSE06 saddle search and search for lower states, in the DFT code (121 atoms): 40 s on one H200.", "PBEsol relaxation and search for lower states of the perfect supercell, in the DFT code (120 atoms): 44 s on 8 vCPUs (AMD EPYC).", "PBEsol relaxation and search for lower states, in the DFT code (121 atoms): 68 s on 8 vCPUs (AMD EPYC).", "PBEsol saddle search and search for lower states, in the DFT code (121 atoms): 91 s on 8 vCPUs (AMD EPYC)."]}